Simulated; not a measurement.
{"formula": "CeAuIn", "space_group": "P-62m", "property": "magnetic moments under pressure", "method": {"name": "r²SCAN, from cells of slightly less and more volume with the shape and atoms relaxed, at 0 K", "program": "dft", "known_error": "In our tests of r²SCAN on three strongly magnetic metals, the net moment's fall with pressure was within 12% of the measured one in two of them, but three times too small in YFe₂, and in 29 crystals whose d ln m/d ln V was 1 or more, another meta-GGA found no magnetic order in half, and typically differed by a factor of two in the rest."}, "notes": ["The values leave out spin–orbit coupling.", "The remaining notes are on the crystal's structure and ground state.", "r²SCAN leaves the 4f electron of trivalent Ce at the Fermi level, which can make an insulator a metal. A partly filled 4f shell has several states in r²SCAN, and a calculation can end in one that is up to 0.1 eV per atom above the lowest.", "r²SCAN can give a metal moments that are too large, or that the real one lacks, and can choose the wrong order."], "caution": "The crystal's structure or ground state is in some doubt; see the notes after the results.", "values": {"log_moment_slope_with_log_volume": 0.23, "hydrostatic_bulk_modulus_GPa": 77.8}, "structure": {"cell": {"a": 7.766, "c": 4.269}, "sites": [["Ce", "3f", 0.4146, 0, 0], ["Au", "1a", 0, 0, 0], ["Au", "2d", "1/3", "2/3", 0.5], ["In", "3g", 0.7523, 0, 0.5]], "relaxed_in": "r²SCAN", "starting_structure": "a measured one from the Crystallography Open Database"}, "ground_state": {"method": "r²SCAN", "program": "dft", "energy_above_hull_meV_per_atom": 0, "magnetic_order": "ferromagnetic", "kind_of_order_is_decided_in_this_method": false}, "notes_on_the_results": {"notes": ["With 2% less and more volume (steps of 0.02 in ln V), and the shape and atoms relaxed, in the same magnetic order, the pressure changes by +1.63 and −1.48 GPa, which is a bulk modulus of 77.8 GPa. Each 1% of volume changes a by 0.39% and c by 0.22%.", "The integral of the spin density's size, which is 0.41 μB per atom, changes by −0.48% when squeezed and by +0.42% when stretched, so d ln m/d ln V is 0.23. The net moment changes by −0.007 and +0.006 μB per formula unit.", "The remaining notes are on the crystal's structure and ground state.", "One compound that might be among its lowest competing phases, Ce₂Au₃In₅ (space group Pnma, with 80 atoms in its primitive cell), went uncalculated, so the energy above the hull may be too low.", "The magnetic order is undecided, since the lowest states are too close to rank with confidence.", "The magnetic order is in doubt, since the runs that ranked the orders may have filled the orbitals differently."]}, "run_times": {"this_property": ["r²SCAN relaxation in a fixed cell, 11 runs (9 atoms, 588 k-points, spin-polarised): from 1.8 min (1 step) to 8.9 min (3 steps) on 16 vCPUs (AMD EPYC), summing to 47 min."]}}